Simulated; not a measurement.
{"formula": "Ta6NiAl2", "space_group": "P-62m", "property": "electric field gradients and quadrupole couplings", "method": {"name": "r²SCAN", "program": "our DFT code", "known_error": "In our tests on 74 crystals, 83 quadrupole couplings of various elements lay typically 10% from the measured ones, and within 25% four times in five, though small ones can be far off."}, "notes": ["The gradients are for atoms at rest. Vzz is the tensor's principal value of largest size. A coupling is the size of eQVzz/h, for the isotope's tabulated quadrupole moment Q (Stone, IAEA, INDC(NDS)-0833, 2021). A site's number counts its element's sites in the structure's order.", "Spin–orbit coupling is left out, which can move the gradients at and beside Ta. In our tests it moved some heavy elements' by next to nothing, and Bi's in Bi₂Se₃ by over half.", "The gradient at Ni is less sure than the known error says. In our repeats of gradients over 0.3 × 10²¹ V/m² that passed our other checks, our DFT code's and VASP's sizes differed by over a quarter at 17 of 48 sites of Ni and 12 of 44 of Ir, against 4% of all others."], "caution": "Some of these results are doubtful; see the notes after them.", "structure": {"cell": {"a": 7.151, "c": 3.395}, "sites": [["Ta", "3f", 0.4041, 0, 0], ["Ta", "3g", 0.7479, 0, 0.5], ["Ni", "1a", 0, 0, 0], ["Al", "2d", "1/3", "2/3", 0.5]], "relaxed_in": "r²SCAN", "starting_structure": "a calculated one from the Alexandria database"}, "values": {"sites": {"Ta1": {"Vzz_1e21_V_per_m2": 20.9, "asymmetry": 0.37, "isotope": "181Ta", "quadrupole_coupling_size_MHz": 1601, "highest_NQR_line_MHz": 338}, "Ta2": {"Vzz_1e21_V_per_m2": -7.68, "asymmetry": 0.76, "isotope": "181Ta", "quadrupole_coupling_size_MHz": 589, "highest_NQR_line_MHz": 118}, "Ni": {"Vzz_1e21_V_per_m2": -0.13, "asymmetry": 0.0, "isotope": "61Ni", "quadrupole_coupling_size_MHz": 0.5, "highest_NQR_line_MHz": 0.25}, "Al": {"Vzz_1e21_V_per_m2": 2.17, "asymmetry": 0.0, "Vzz_axis": "along c", "isotope": "27Al", "quadrupole_coupling_size_MHz": 7.68, "highest_NQR_line_MHz": 2.3}}}, "ground_state": {"method": "r²SCAN", "program": "our DFT code", "energy_above_hull_meV_per_atom": 75, "magnetic_order": "none"}, "notes_on_the_results": {"notes": ["By Löwdin's projections, Al's p orbital along the axis of Vzz holds 0.79 electrons, and the two across it 0.91 each on average. These counts move charge from anions to cations, so they compare only between sites with like neighbours, and to about 0.03 electron. In our tests an imbalance of under 0.2 electron followed the gradient poorly.", "At Ta1, Ta2 and Ni, a coarser mesh of k-points may change the gradient by up to a quarter, or by 0.04 × 10²¹ V/m² where it is small."]}, "run_times": {"this_property": ["Our DFT code, r²SCAN single point with electric field gradients (9 atoms, 3,456 k-points): 17 s on 16 vCPUs (AMD EPYC).", "Our DFT code, r²SCAN single point with electric field gradients (9 atoms, 1,539 k-points): 35 s on 4 vCPUs (AMD EPYC).", "Our DFT code, r²SCAN single point (9 atoms, 735 k-points): 15 s on 4 vCPUs (AMD EPYC).", "Together these used 7.9 vCPU-minutes."]}}